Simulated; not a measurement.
{"formula": "LiY(CN2)2", "space_group": "Pbcn", "property": "spin–orbit splittings at the band edges", "method": {"name": "r²SCAN with spin–orbit coupling", "program": "dft", "known_error": "In our tests on 11 semiconductors with no atom heavier than tellurium, r²SCAN's split-off energies were typically 5% under the measured ones (in Carrier and Wei, arXiv:cond-mat/0403409), while its gaps are usually too narrow, and its spin splittings have had only one test against measurement (Sakano et al., arXiv:1205.3005)."}, "notes": ["The bands, and so the gap, were made self-consistent with spin–orbit coupling, with no atom moved.", "The crystal has an inversion, which with time reversal keeps every level twofold, so no band's spins are split.", "Coordinates of k are in the reciprocal axes of the conventional cell.", "The remaining notes are on the crystal's structure and ground state.", "The gap in r²SCAN is typically 20 to 30% too narrow, by our tests."], "structure": {"cell": {"a": 9.826, "b": 7.037, "c": 6.069}, "sites": [["Li", "4c", 0, 0.0999, 0.25], ["Y", "4c", 0, 0.6398, 0.25], ["C", "8d", 0.2465, 0.1105, 0.5788], ["N", "8d", 0.1281, 0.3967, 0.0726], ["N", "8d", 0.1229, 0.1169, 0.5846]], "relaxed_in": "r²SCAN", "starting_structure": "a calculated one from the Materials Project"}, "values": {"r²SCAN_gap_without_the_coupling_eV": 4.03, "r²SCAN_gap_with_the_coupling_eV": 4.03, "valence_top_at": "Γ", "conduction_bottom_at": "near k = (0, 0, 0.46)", "valence_spin_splitting_meV": 0, "valence_spin_splitting_coefficient_α_eV_Å": 0, "conduction_spin_splitting_meV": 0, "conduction_spin_splitting_coefficient_α_eV_Å": 0}, "ground_state": {"method": "r²SCAN", "program": "dft", "energy_above_hull_meV_per_atom": 15, "magnetic_order": "none"}, "notes_on_the_results": {"notes": ["Without the coupling, neither edge is a threefold level that lies clear of the other bands, so no split-off energy is given.", "The remaining notes are on the crystal's structure and ground state.", "An estimate puts this formula's other structure higher. It rests on a stored DFT result in the DFT code's r²SCAN+rVV10, shifted by a fit to the scale of the DFT code's r²SCAN. Only the shift depends on a structure that a learned potential relaxed."]}, "run_times": {"this_property": ["r²SCAN+SOC single point with band energies (32 atoms, 24 k-points, with a search for the band edges over many further k-points): 19 s on 16 vCPUs (AMD EPYC)."]}}